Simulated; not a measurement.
{"formula": "Bi2GeSe4", "space_group": "R3m", "property": "effective masses", "method": {"name": "r²SCAN+rVV10 without spin–orbit coupling or phonons, as the bare bands' conductivity masses, averaged over each edge's carriers at 300 K", "program": "The DFT code and BoltzTraP2 26.3.1", "known_error": "In our tests on two lead chalcogenides, of whose gaps spin–orbit coupling takes much, masses without it were about four times the measured ones or more."}, "notes": ["A carrier's mass is the harmonic mean over directions.", "The distance to the next band is the least at one k-point, among the states within 0.1 eV of the edge.", "Coordinates of k are in the reciprocal axes of the conventional cell.", "The remaining notes are on the crystal's structure and ground state.", "Without spin–orbit coupling, the gap in r²SCAN+rVV10 of a compound of Pb, Bi or Po can be far wider than the real one, as it is in PbTe and Bi₂Te₃.", "With spin–orbit coupling a gap in r²SCAN+rVV10 is usually too narrow, so it needn't be nearer the real one than the gap without."], "caution": "Some of these results are doubtful; see the notes after them.", "values": {"electron_mass_mₑ": 0.41, "electron_masses_by_direction_mₑ": {"in the ab plane": 0.28, "along c": 7.6}, "electron_density_of_states_mass_mₑ": 0.7, "effective_density_of_conduction_states_at_300_K_per_cm3": 1.5e+19, "conduction_bottom_at": "zone-boundary point k = (0, 0, 1.5)", "distance_to_the_next_conduction_band_eV": 0.65, "hole_mass_mₑ": 0.77, "hole_masses_by_direction_mₑ": {"in the ab plane": 0.64, "along c": 1.3}, "hole_density_of_states_mass_mₑ": 2.4, "effective_density_of_valence_states_at_300_K_per_cm3": 9.3e+19, "valence_top_at": "near k = (0, 0.09, 0.44)", "distance_to_the_next_valence_band_eV": 0.95}, "structure": {"cell": {"a": 4.068, "c": 39.996}, "sites": [["Bi", "3a", 0, 0, 0], ["Bi", "3a", 0, 0, 0.4317], ["Ge", "3a", 0, 0, 0.5709], ["Se", "3a", 0, 0, 0.1378], ["Se", "3a", 0, 0, 0.2927], ["Se", "3a", 0, 0, 0.7147], ["Se", "3a", 0, 0, 0.8736]], "relaxed_in": "r²SCAN+rVV10", "starting_structure": "a calculated one, made by putting other elements into a structure from the Materials Project or the Crystallography Open Database and relaxing it with the learned potential PET-OMat"}, "ground_state": {"method": "r²SCAN+rVV10", "program": "dft", "energy_above_hull_meV_per_atom": 47, "magnetic_order": "none"}, "notes_on_the_results": {"notes": ["Spin–orbit coupling, which is left out, takes much of HSE06's gap, so the real masses may be far from these, and even several times lighter.", "HSE06 puts the valence top at zone-boundary point k = (0, 0, 1.5), so the holes' masses may differ from these.", "With spin–orbit coupling HSE06 leaves little or no gap, so the real crystal may be a semimetal without these band edges.", "The remaining notes are on the crystal's structure and ground state.", "Another structure of this formula, one built by analogy with a form of PbBi₂Se₄, in space group R-3m, lies 20 meV per atom below the crystal."]}, "run_times": {"this_property": ["r²SCAN+rVV10 single point with band energies, 2 runs (7 atoms, 128 k-points): 10 s (bands at 1 k-point) and 16 s (bands at 42 k-points) on 4 vCPUs (AMD EPYC).", "r²SCAN+rVV10 single point with band energies, 5 runs (7 atoms, 128 k-points): from 15 s (bands at 172 k-points) to 22 s (bands at 258 k-points) on 16 vCPUs (AMD EPYC), summing to 84 s.", "BoltzTraP2, band interpolation and Boltzmann transport (7 atoms, 2 bands, 699 irreducible k-points): 38 s on 4 vCPUs (Intel Xeon).", "Together these used 27 vCPU-minutes."]}}